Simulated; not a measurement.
{"formula": "LiCa2RuO6", "space_group": "P2_1/c", "property": "orbital make-up of the electronic states", "method": {"name": "r²SCAN, with Löwdin's projections of the states", "program": "our DFT code", "known_error": "In our tests on 61 crystals, our DFT code and VASP agreed within 0.05 eV on a centre and 1 point on a share nine times in ten, but another choice of orbitals often changes a share by 10 to 60% of itself, and typically moves a centre by 0.1 eV, or by 0.3 for an early metal's d and 0.7 for a metal's p."}, "notes": ["Our DFT code projects the states on free atoms' orbitals, made orthogonal by Löwdin's method, and our own script averages over energy, so counts and shares are approximate.", "A shell's centre is the mean energy of the middle 80% of its filled states, over all its element's atoms, and its marks are the means around their 10% and 90% points. Its count includes its share of the bonds, so a formally empty shell has one too.", "What a shell has below the lowest energy that is counted, as in the 2s bands of N, O and F, is left out, so its count can be short.", "Energies are from the Fermi level, and states are counted down to −12 eV. A shell may have gaps between its marks, so its centre is a mean and needn't be a level. Weight in a distant band can pull a mark far out, and the centre too.", "Densities of states are of both spins, and are converged to about 5%, except beside narrow peaks and in dips. Those at the Fermi level are averaged over about 0.1 eV, so beside a steep edge they take in its tail.", "The rest of the states lies in shells that aren't named, such as most elements' outer s, or in no orbital, as between the atoms. Most metals' empty p shells aren't projected on, so their neighbours' counts and shares take in part of that weight.", "The empty d shell of Ca is projected on for the shares, and not for the counts.", "The d shell of Ca is wide enough to take in part of the neighbours' states, so its weight at the Fermi level can be too high.", "The remaining notes are on the crystal's structure and ground state.", "Without a U, r²SCAN can turn an insulating oxide or halide with moments into a metal.", "r²SCAN can give a metal moments that are too large, or that the real one lacks, and can choose the wrong order."], "caution": "The crystal's structure or ground state is in some doubt; see the notes after the results.", "structure": {"cell": {"a": 5.326, "b": 5.583, "c": 9.183, "beta": 124.89}, "sites": [["Li", "2a", 0, 0, 0], ["Ca", "4e", 0.2312, 0.0666, 0.7467], ["Ru", "2d", 0.5, 0, 0.5], ["O", "4e", 0.1662, 0.186, 0.4557], ["O", "4e", 0.2715, 0.7185, 0.4514], ["O", "4e", 0.3494, 0.0247, 0.2594]], "relaxed_in": "r²SCAN", "starting_structure": "a calculated one from the Alexandria database"}, "values": {"filled_shells": {"Ru 4d": {"electrons_per_atom": 5.3, "centre_eV": -5.68, "lower_mark_eV": -6.3, "upper_mark_eV": -2.5}, "O 2p": {"electrons_per_atom": 5.0, "centre_eV": -2.66, "lower_mark_eV": -5.7, "upper_mark_eV": -1.1}}, "states_at_the_fermi_level_per_eV_per_atom": 0.39, "mean_states_per_eV_per_atom_in_ranges_from_the_fermi_level": {"−1.5 to 0 eV": 0.59, "−0.3 to 0 eV": 0.3, "0 to 0.3 eV": 0.42, "0 to 1.5 eV": 0.33}, "shares_at_the_fermi_level_percent": {"O 2p": 55, "Ru 4d": 39, "Ca 3d": 3, "the rest": 4}, "states_at_the_fermi_level_per_eV_per_atom_of_its_element": {"Ca 3d": 0.057, "Ru 4d": 1.5, "O 2p": 0.35}}, "ground_state": {"method": "r²SCAN", "program": "our DFT code", "energy_above_hull_meV_per_atom": 43, "magnetic_order": "ferromagnetic"}, "notes_on_the_results": {"notes": ["Within 1.5 eV of the Fermi level the density of states, per eV and atom and averaged over about 0.1 eV, is highest (1.59) at −1.30 eV. It stays above half of that from −1.63 to −0.98 eV, which reaches beyond those 1.5 eV. Within 1.5 eV of the Fermi level it is lowest (0.000) at the upper end of that range.", "The remaining notes are on the crystal's structure and ground state.", "The ground state leaves out spin–orbit coupling, which is strong on Ru, and can change or remove the moments, and with them the order and any gap."]}, "run_times": {"this_property": ["Our DFT code, r²SCAN single point with density of states, 2 runs (20 atoms, 245 k-points, 1,404-point k-mesh for the density of states, spin-polarised): 2.7 to 4.0 min each on 16 vCPUs (Intel Xeon).", "Of these, the runs added for the analysis of the shells (methods run: r²SCAN) used 65 vCPU-minutes.", "Of these, the runs added for the analysis of the Fermi level (methods run: r²SCAN) used 44 vCPU-minutes.", "A calculation may also rest on runs that weren't added for it."]}}